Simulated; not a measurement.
{"material": "P6₃/mcm Ti₅Si₃(10-10) on Fd-3m NdMg₂(110)", "family": "joints between two conductors", "design": {"substrate": "NdMg2", "film": "Ti5Si3", "fit": 1}, "method": "One abrupt interface between two stoichiometric slabs in vacuum, at 0 K, with the film strained to the substrate. Indices are on the axes of each space group's standard setting. Each crystal was relaxed beforehand in r²SCAN+rVV10 in VASP. The learned potential PET-MAD ranked its faces and endings, and with D3 chose the arrangement, and but for magnetic metals and some other magnets set the film's thinning and inner displacements and each slab's far face, which DFT holds as they are. r²SCAN+rVV10 in our DFT code (PAW, 480 eV, dipole correction) relaxed up to 6 Å on each side of the interface, and the same atoms of each slab alone, for up to three pairs of endings. The values are those of the pair with the highest work of separation less the cost of its two cuts, which is the potential's less what the bare slabs gain in DFT.", "check_against_measurements": {"summary": "The works were compared with published values for 30 pairs. The 6 pairs of solid elements, whose values rest on estimated surface energies, were 0.27 J/m² off (root mean square), but the 24 of a metal on a carbide, nitride or boride, mostly measured as liquid drops and then raised by 28% (the median by which the solid metals' calculated surface energies exceed their liquids' measured surface tensions), were 1.3 J/m² too high on average, and their differences hardly beat predicting none (1.15 against 1.26 J/m²). The work functions of 41 faces, nearly all of elements, were 0.31 eV off, and 0.11 eV too low on average. Works between other compounds, and the distance, are unchecked. About a fifth of the library was added after this comparison: most of its magnets, ordered alloys and semimetals, every crystal of over 24 atoms, and those with Pr, Nd or a noble gas.", "properties": {"work of separation": {"bar": "missed, with an error in a change of 1.18 J/m², against a bar of 0.45 and 1.44 for predicting no change", "least_change_taken_as_resolved": "1.45 J/m²"}, "contact potential": {"bar": "missed, with an error in a change of 0.41 eV, against a bar of 0.30 and 0.82 for predicting no change", "least_change_taken_as_resolved": "0.45 eV"}}}, "warnings": ["The 4f electrons of Nd are held in the core, as for a trivalent atom, by pslibrary's PAW files with an added f projector that was set by agreement with VASP.", "Nothing tests how far the two crystals would react in time, or whether this interface could be grown. Other faces, endings or oxygen contents can give very different values."], "substrate": {"formula": "NdMg2", "space_group": "Fd-3m", "lattice_lengths_A": [8.653, 8.653, 8.653], "face": "(110)", "cells_in_the_ending": 1, "outer_planes_before_relaxing": "Nd₂Mg₂, Mg₂ at 1.5 Å", "on_the_relaxed_bare_face": "each element's outermost atom lies at a depth of 0.0 Å for Mg and 0.1 Å for Nd", "bare_work_function_eV": 3.25}, "film": {"formula": "Ti5Si3", "space_group": "P6_3/mcm", "lattice_lengths_A": [7.44, 7.44, 5.104], "face": "(10-10)", "cells_in_the_ending": 1, "outer_planes_before_relaxing": "Ti₂, Ti₂ at 0.5 Å, Si₂ at 0.9 Å, Si₂ at 2.3 Å", "on_the_relaxed_bare_face": "each element's outermost atom lies at a depth of 0.0 Å for Ti and 0.3 Å for Si", "note": "The lattice lengths are the unstrained crystal's, and the bare levels the strained film's.", "bare_work_function_eV": 3.7}, "fit": "4 cells of Ti₅Si₃(10-10) on 3 of NdMg₂(110), with [0001] along [1-1-2], in 158.8 Å² and 200 atoms; the film is strained by +3.8% and +0.7% in the plane and −1.0% along its normal", "values": {"work_of_separation_J_per_m2": 2.52, "shortest_distance_across_A": 2.66, "contact_potential_eV": 0.44}, "standard_errors": {"work_of_separation_J_per_m2": 0.05, "contact_potential_eV": 0.2, "shortest_distance_across_A": 0.06}, "definitions": {"work_of_separation_J_per_m2": "The energy to part the interface into two relaxed slabs, with the film still strained.", "shortest_distance_across_A": "The shortest distance between an atom of the substrate and one of the film.", "contact_potential_eV": "The film's work function less the substrate's, on the bare faces that join.", "standard_errors": "Rough allowances for tied endings, a field in a slab, charge in r²SCAN's bands or a semimetal's gap on the k-mesh. They aren't statistical, and leave out the method's own error."}, "search": ["the learned potential PET-MAD, with D3's dispersion, relaxed 96 placings of 9 pairs of endings, and has a work of separation of 2.54 J/m² for this one", "NdMg₂ ends, before relaxing and in one cell of its face, in Nd₂Mg₂, Mg₂ at 1.5 Å", "Ti₅Si₃ ends, before relaxing and in one cell of its face, in Ti₂, Ti₂ at 0.5 Å, Si₂ at 0.9 Å, Si₂ at 2.3 Å", "the potential has no spin, and was given La in place of Nd"], "other_endings": ["in the same DFT with NdMg₂ ending in Mg₂, Nd₂Mg₂ at 1.5 Å, which ranks 0.04 J/m² behind: contact potential +0.05 eV and work of separation 2.48 J/m², with a bare work function of 3.64 eV for NdMg₂ and Si–Mg nearest across (its joined cell's furthest atom, of Nd, moved 0.65 Å)", "in the same DFT with NdMg₂ ending in Mg₂, Nd₂Mg₂ at 1.5 Å and Ti₅Si₃ ending in Ti₂Si₂, Ti₂ at 1.6 Å, Ti₂ at 2.1 Å, Si₂ at 2.5 Å, which ranks 0.12 J/m² behind: contact potential +0.34 eV and work of separation 2.42 J/m², with a bare work function of 3.64 eV for NdMg₂, a bare work function of 3.99 eV for Ti₅Si₃ and Si–Mg nearest across (its joined cell's furthest atom, of Mg, moved 0.60 Å)", "another pair of endings ties with the first, in this ranking or in the potential's alone, so its values could have come first"], "bonding": "shortest distance across 2.66 Å (Si–Mg, the film's atom first); contacts within 1.17 times their covalent radii and 0.7 Å of both atoms' shortest: Si–Mg 2.5 per nm² at 2.66–2.69 Å, Ti–Nd 8.2 per nm² at 2.73–3.64 Å, Ti–Mg 9.4 per nm² at 2.79–3.42 Å, Si–Nd 2.5 per nm² at 2.98–3.08 Å", "structure": {"cell_A": [[6.119, 8.653, 0.0], [-12.237, 8.653, 0.0], [0.0, 0.0, 38.4]], "symbols": "Mg Mg Nd Nd Mg Mg Mg Mg Nd Nd Mg Mg Mg Mg Nd Nd Mg Mg Mg Mg Nd Nd Mg Mg Mg Mg Nd Nd Mg Mg Mg Mg Nd Nd Mg Mg Mg Mg Nd Nd Mg Mg Mg Mg Nd Nd Mg Mg Mg Mg Nd Nd Mg Mg Mg Mg Nd Nd Mg Mg Mg Mg Nd Nd Mg Mg Mg Mg Nd Nd Mg Mg Ti Ti Si Si Ti Ti Ti Ti Si Si Si Si Ti Ti Ti Ti Ti Ti Si Si Ti Ti Ti Ti Si Si Si Si Ti Ti Ti Ti Ti Ti Si Si Ti Ti Ti Ti Si Si Si Si Ti Ti Ti Ti Ti Ti Si Si Ti Ti Ti Ti Si Si Si Si Ti Ti Ti Ti Ti Ti Si Si Ti Ti Ti Ti Si Si Si Si Ti Ti Ti Ti Ti Ti Si Si Ti Ti Ti Ti Si Si Si Si Ti Ti Ti Ti Ti Ti Si Si Ti Ti Ti Ti Si Si Si Si Ti Ti Ti Ti Ti Ti Si Si Ti Ti Ti Ti Si Si Si Si Ti Ti Ti Ti", "substrate_atoms": 72, "positions_from_the_learned_potential_A": [[-6.12, 16.36, 7.35], [-3.06, 11.75, 7.35], [0.01, 10.79, 8.84], [-9.19, 8.67, 8.85], [-1.53, 14.06, 8.82], [-4.6, 14.05, 8.81], [-3.06, 11.87, 10.37], [-6.12, 16.24, 10.37], [-9.18, 6.49, 11.89], [-6.12, 12.97, 11.89], [-4.59, 9.73, 11.91], [-1.53, 9.73, 11.91], [-6.11, 16.25, 13.45], [-3.04, 11.87, 13.44], [-6.14, 10.83, 14.99], [-3.02, 8.61, 14.96], [-7.65, 5.41, 14.91], [-4.56, 14.07, 14.85], [-3.01, 11.84, 16.5], [-6.07, 16.2, 16.56], [-3.19, 15.0, 17.95], [-6.01, 12.82, 17.6], [-4.57, 9.62, 17.92], [-1.63, 9.82, 18.16], [-0.0, 7.7, 7.35], [-9.18, 11.75, 7.35], [-6.11, 10.79, 8.84], [3.05, 8.67, 8.85], [-7.65, 14.06, 8.82], [1.52, 5.4, 8.81], [-9.18, 11.87, 10.37], [-0.0, 7.59, 10.37], [3.06, 6.49, 11.89], [-0.01, 4.32, 11.89], [-10.7, 9.73, 11.91], [-7.65, 9.73, 11.91], [0.02, 7.58, 13.49], [-9.2, 11.89, 13.48], [-0.01, 2.15, 14.94], [-9.2, 8.74, 15.12], [-7.66, 14.06, 14.89], [1.54, 5.41, 14.99], [-9.25, 11.86, 16.7], [0.12, 7.64, 16.75], [3.25, 6.38, 18.01], [-0.16, 4.4, 18.01], [-10.89, 9.75, 18.19], [-7.58, 9.77, 18.17], [-6.12, 7.7, 7.35], [-3.06, 3.1, 7.35], [0.01, 2.14, 8.84], [-3.07, 8.67, 8.85], [-1.53, 5.41, 8.82], [-4.6, 5.4, 8.81], [-3.06, 3.22, 10.37], [-6.12, 7.59, 10.37], [-3.06, 6.49, 11.89], [-0.01, 12.97, 11.89], [1.53, 9.73, 11.91], [4.59, 9.73, 11.91], [-6.14, 7.59, 13.44], [-3.07, 3.23, 13.46], [0.03, 10.75, 15.11], [3.04, 8.69, 14.94], [-1.49, 5.39, 14.9], [-4.61, 5.42, 14.88], [-3.1, 3.27, 16.6], [-6.21, 7.6, 16.56], [-3.03, 6.55, 17.68], [-6.14, 4.48, 17.93], [1.67, 9.85, 18.25], [4.56, 9.67, 17.87], [2.39, 9.79, 30.99], [3.6, 5.69, 30.99], [4.48, 8.31, 31.05], [1.5, 7.17, 31.05], [-6.19, 15.85, 29.47], [-0.07, 8.27, 29.47], [1.46, 5.57, 28.94], [2.99, 7.73, 28.94], [-8.15, 13.99, 28.58], [1.89, 10.13, 28.58], [4.96, 7.97, 27.2], [1.02, 7.51, 27.2], [-7.72, 12.06, 26.83], [-6.19, 14.22, 26.83], [2.98, 6.12, 26.3], [3.0, 9.35, 26.31], [5.33, 7.71, 24.73], [0.66, 7.75, 24.73], [1.37, 10.52, 24.72], [-7.61, 13.61, 24.71], [3.02, 9.33, 23.18], [2.99, 6.14, 23.16], [-1.61, 7.71, 22.51], [-0.07, 9.89, 22.62], [1.03, 7.52, 22.27], [4.99, 7.96, 22.26], [1.91, 10.12, 20.89], [-8.17, 14.06, 20.79], [1.44, 5.59, 20.6], [3.0, 7.78, 20.59], [-0.05, 8.1, 20.0], [-6.2, 15.9, 19.96], [-3.73, 14.11, 30.99], [-2.52, 10.02, 30.99], [-1.64, 12.64, 31.05], [-4.61, 11.49, 31.05], [-0.07, 11.52, 29.47], [-6.19, 12.6, 29.47], [-4.66, 9.9, 28.94], [-3.13, 12.06, 28.94], [-2.03, 9.66, 28.58], [-4.23, 14.46, 28.58], [-1.15, 12.29, 27.2], [-5.1, 11.83, 27.2], [-1.6, 7.73, 26.83], [-0.07, 9.9, 26.83], [-3.13, 10.45, 26.3], [-3.12, 13.67, 26.31], [-0.83, 12.03, 24.72], [-5.43, 12.1, 24.73], [-4.74, 14.84, 24.72], [-1.52, 9.26, 24.71], [-3.09, 13.74, 23.14], [-3.15, 10.4, 23.15], [-7.67, 12.06, 22.53], [-6.18, 14.24, 22.57], [-4.98, 11.92, 22.27], [-1.25, 12.22, 22.26], [-4.23, 14.44, 20.77], [-1.98, 9.73, 20.82], [-4.68, 9.94, 20.68], [-3.12, 12.07, 20.28], [-6.19, 12.6, 20.17], [-0.05, 11.53, 20.12], [-0.67, 5.46, 30.99], [0.54, 1.37, 30.99], [1.42, 3.99, 31.05], [-1.56, 2.84, 31.05], [-9.25, 11.52, 29.47], [-3.13, 3.94, 29.47], [-1.6, 1.25, 28.94], [-0.07, 3.41, 28.94], [-11.21, 9.66, 28.58], [-1.17, 5.81, 28.58], [1.91, 3.64, 27.2], [-2.04, 3.18, 27.2], [-10.78, 7.73, 26.83], [-9.25, 9.9, 26.83], [-0.07, 1.8, 26.3], [-0.06, 5.02, 26.31], [2.26, 3.39, 24.73], [-2.4, 3.44, 24.73], [-1.7, 6.19, 24.7], [-10.68, 9.28, 24.72], [-0.08, 5.02, 23.11], [-0.08, 1.81, 23.16], [-4.7, 3.43, 22.56], [-3.14, 5.57, 22.55], [-2.08, 3.17, 22.27], [1.94, 3.67, 22.27], [-1.21, 5.74, 20.67], [-11.2, 9.66, 20.85], [-1.59, 1.25, 20.64], [-0.07, 3.38, 20.65], [-3.1, 3.82, 19.96], [-9.27, 11.66, 19.99], [-6.79, 9.79, 30.99], [-5.58, 5.69, 30.99], [-4.7, 8.31, 31.05], [-7.67, 7.17, 31.05], [-3.13, 7.2, 29.47], [-9.25, 8.27, 29.47], [-7.72, 5.57, 28.94], [-6.19, 7.73, 28.94], [-5.09, 5.34, 28.58], [-7.29, 10.13, 28.58], [-4.21, 7.97, 27.2], [-8.16, 7.51, 27.2], [-4.66, 3.41, 26.83], [-3.13, 5.57, 26.83], [-6.19, 6.12, 26.3], [-6.18, 9.35, 26.31], [-3.89, 7.7, 24.72], [-8.49, 7.77, 24.73], [-7.8, 10.54, 24.72], [-4.57, 4.96, 24.71], [-6.16, 9.41, 23.15], [-6.19, 6.07, 23.11], [-10.73, 7.72, 22.58], [-9.25, 9.92, 22.61], [-8.06, 7.58, 22.26], [-4.31, 7.93, 22.27], [-7.34, 10.07, 20.81], [-5.05, 5.35, 20.71], [-7.7, 5.56, 20.65], [-6.17, 7.72, 20.28], [-9.24, 8.23, 20.12], [-3.16, 7.34, 20.13]], "relaxed_positions_A": [[-6.12, 16.36, 7.35], [-3.06, 11.75, 7.35], [0.01, 10.79, 8.84], [-9.19, 8.67, 8.85], [-1.53, 14.06, 8.82], [-4.6, 14.05, 8.81], [-3.06, 11.87, 10.37], [-6.12, 16.24, 10.37], [-9.18, 6.49, 11.89], [-6.12, 12.97, 11.89], [-4.59, 9.73, 11.91], [-1.53, 9.73, 11.91], [-6.11, 16.25, 13.45], [-3.02, 11.89, 13.44], [-6.13, 10.75, 14.88], [-3.01, 8.71, 14.86], [-7.65, 5.42, 14.92], [-4.56, 14.06, 14.84], [-2.96, 11.85, 16.52], [-6.07, 16.18, 16.56], [-3.22, 14.88, 17.98], [-6.04, 12.75, 17.44], [-4.57, 9.66, 17.84], [-1.6, 9.77, 18.13], [-0.0, 7.7, 7.35], [-9.18, 11.75, 7.35], [-6.11, 10.79, 8.84], [3.05, 8.67, 8.85], [-7.65, 14.06, 8.82], [1.52, 5.4, 8.81], [-9.18, 11.87, 10.37], [-0.0, 7.59, 10.37], [3.06, 6.49, 11.89], [-0.01, 4.32, 11.89], [-10.7, 9.73, 11.91], [-7.65, 9.73, 11.91], [0.03, 7.59, 13.49], [-9.2, 11.88, 13.48], [-0.02, 2.14, 14.91], [-9.21, 8.74, 15.12], [-7.66, 14.05, 14.87], [1.53, 5.41, 15.0], [-9.26, 11.88, 16.66], [0.14, 7.6, 16.71], [3.31, 6.32, 18.01], [-0.21, 4.44, 17.99], [-10.89, 9.76, 18.18], [-7.59, 9.81, 18.16], [-6.12, 7.7, 7.35], [-3.06, 3.1, 7.35], [0.01, 2.14, 8.84], [-3.07, 8.67, 8.85], [-1.53, 5.41, 8.82], [-4.6, 5.4, 8.81], [-3.06, 3.22, 10.37], [-6.12, 7.59, 10.37], [-3.06, 6.49, 11.89], [-0.01, 12.97, 11.89], [1.53, 9.73, 11.91], [4.59, 9.73, 11.91], [-6.15, 7.58, 13.43], [-3.07, 3.23, 13.45], [0.05, 10.73, 15.11], [3.06, 8.68, 14.9], [-1.5, 5.41, 14.87], [-4.61, 5.42, 14.86], [-3.1, 3.28, 16.58], [-6.22, 7.64, 16.53], [-3.03, 6.64, 17.49], [-6.03, 4.68, 17.95], [1.66, 9.85, 18.24], [4.56, 9.67, 17.81], [2.38, 9.78, 31.03], [3.59, 5.68, 31.03], [4.47, 8.3, 31.09], [1.49, 7.16, 31.09], [-6.2, 15.84, 29.51], [-0.08, 8.26, 29.51], [1.45, 5.56, 28.98], [2.98, 7.72, 28.98], [-8.16, 13.98, 28.62], [1.88, 10.12, 28.62], [4.95, 7.95, 27.24], [1.01, 7.5, 27.24], [-7.73, 12.05, 26.87], [-6.2, 14.21, 26.86], [2.97, 6.11, 26.34], [2.99, 9.33, 26.34], [5.33, 7.69, 24.75], [0.64, 7.75, 24.76], [1.36, 10.51, 24.74], [-7.62, 13.6, 24.73], [2.99, 9.32, 23.18], [3.0, 6.12, 23.16], [-1.63, 7.7, 22.52], [-0.09, 9.86, 22.63], [1.03, 7.49, 22.3], [4.98, 7.96, 22.27], [1.88, 10.11, 20.88], [-8.16, 14.08, 20.75], [1.44, 5.57, 20.59], [2.99, 7.79, 20.58], [-0.04, 8.08, 20.04], [-6.21, 15.89, 19.96], [-3.74, 14.1, 31.03], [-2.53, 10.01, 31.03], [-1.65, 12.63, 31.09], [-4.63, 11.48, 31.09], [-0.08, 11.51, 29.51], [-6.2, 12.59, 29.51], [-4.67, 9.89, 28.98], [-3.14, 12.05, 28.98], [-2.04, 9.65, 28.62], [-4.24, 14.45, 28.62], [-1.16, 12.28, 27.24], [-5.11, 11.82, 27.24], [-1.61, 7.72, 26.87], [-0.08, 9.89, 26.86], [-3.14, 10.44, 26.34], [-3.13, 13.66, 26.34], [-0.84, 12.0, 24.74], [-5.44, 12.09, 24.74], [-4.74, 14.83, 24.73], [-1.55, 9.24, 24.73], [-3.11, 13.74, 23.12], [-3.16, 10.35, 23.12], [-7.7, 12.07, 22.54], [-6.18, 14.23, 22.57], [-4.99, 11.89, 22.27], [-1.28, 12.2, 22.27], [-4.24, 14.42, 20.74], [-1.99, 9.69, 20.79], [-4.69, 9.9, 20.62], [-3.12, 12.03, 20.24], [-6.2, 12.59, 20.17], [-0.09, 11.51, 20.13], [-0.68, 5.45, 31.03], [0.53, 1.36, 31.03], [1.41, 3.98, 31.09], [-1.57, 2.83, 31.09], [-9.26, 11.51, 29.51], [-3.14, 3.93, 29.51], [-1.61, 1.24, 28.98], [-0.08, 3.4, 28.98], [-11.22, 9.65, 28.62], [-1.18, 5.79, 28.62], [1.89, 3.63, 27.24], [-2.05, 3.17, 27.24], [-10.79, 7.72, 26.87], [-9.26, 9.89, 26.86], [-0.08, 1.79, 26.34], [-0.07, 5.01, 26.34], [2.26, 3.38, 24.76], [-2.42, 3.43, 24.75], [-1.71, 6.17, 24.72], [-10.7, 9.27, 24.74], [-0.1, 5.02, 23.12], [-0.08, 1.79, 23.16], [-4.73, 3.41, 22.57], [-3.14, 5.54, 22.55], [-2.1, 3.13, 22.28], [1.9, 3.67, 22.29], [-1.22, 5.69, 20.61], [-11.22, 9.64, 20.84], [-1.61, 1.23, 20.6], [-0.08, 3.34, 20.66], [-3.11, 3.84, 19.95], [-9.3, 11.68, 20.0], [-6.8, 9.78, 31.03], [-5.59, 5.68, 31.03], [-4.71, 8.3, 31.09], [-7.68, 7.16, 31.09], [-3.14, 7.18, 29.51], [-9.26, 8.26, 29.51], [-7.73, 5.56, 28.98], [-6.2, 7.72, 28.98], [-5.1, 5.33, 28.62], [-7.3, 10.12, 28.62], [-4.22, 7.95, 27.24], [-8.17, 7.5, 27.24], [-4.67, 3.4, 26.87], [-3.14, 5.56, 26.86], [-6.2, 6.11, 26.34], [-6.19, 9.33, 26.34], [-3.89, 7.68, 24.74], [-8.5, 7.77, 24.75], [-7.79, 10.53, 24.73], [-4.59, 4.94, 24.73], [-6.18, 9.43, 23.12], [-6.21, 6.04, 23.11], [-10.73, 7.71, 22.58], [-9.27, 9.92, 22.62], [-8.06, 7.57, 22.28], [-4.34, 7.9, 22.27], [-7.37, 10.09, 20.8], [-5.07, 5.34, 20.71], [-7.71, 5.55, 20.65], [-6.21, 7.73, 20.28], [-9.24, 8.22, 20.15], [-3.19, 7.26, 20.14]], "largest_force_eV_per_A": 0.136}, "run_times": ["structure search with the learned potential PET-MAD and D3 (200 atoms): 635 s on 16 vCPUs (AMD EPYC).", "r²SCAN+rVV10 relaxation of a slab in our DFT code, 7 runs (72 to 200 atoms): 70 to 2,615 s each on 16 vCPUs (AMD EPYC, Intel Xeon).", "r²SCAN+rVV10 single point of a slab in our DFT code (200 atoms): 583 s on 60 vCPUs (Intel Xeon).", "r²SCAN+rVV10 single point of a slab in our DFT code, 6 runs (72 to 200 atoms): 96 to 894 s each on 16 vCPUs (Intel Xeon).", "r²SCAN+rVV10 single point of a slab in our DFT code, with no result as it stopped with an error, 2 runs: 447 to 534 s each on 16 vCPUs (AMD EPYC, Intel Xeon)."]}